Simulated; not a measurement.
{"material": "ZnO with Li on 8.33% of the cation sites and compensating vacancies on 4.17% of the O sites, stress-free", "wanted": "its permittivity, stiffness and piezoelectric constants", "series": ["ZnO with 2n Li on cation sites and n anion vacancies, in a cell of 48 formula units, stress-free: the number n changes"], "method": "Plane-wave PAW DFT in our DFT code, at 0 K, in a neutral periodic cell of 48 formula units, Zn44Li4O46, with a smooth cutoff centred at 570 eV (510 in HSE06). Structures were searched with the learned potential PET-MAD, and relaxed on the forces of r²SCAN+rVV10. The cations are in one fixed quasi-random arrangement. Vacancies and guest anions are on the lowest sites that a search of the stress-free phase found. The cell's a and c are relaxed, and it keeps its hexagonal shape. Values in r²SCAN, PBEsol, LDA and HSE06 are each relaxed again in that functional, on its own lattice. Gaps are between the last filled and the first empty level on four k-points that include Γ, after a search for lower electronic states. Optical permittivities and Born charges are by perturbation theory, on k-points that our DFT code refines. The ions' harmonic response, the stiffness and the Berry phases are by finite differences on a shifted 2×2×2 k-mesh, and in HSE06 on those four points.", "definitions": "Permittivities are relative and at fixed strain, stiffnesses are at fixed field, and piezoelectric constants are the proper ones. All are those of one domain, with no part from moving walls, hopping defects or a change of phase. Axis 3 is c, from a cation to the anion that it bonds along c, and the tensors are averaged about it. d33f = e33/C33 and e31f = e31 − e33·C13/C33 are a clamped film's, kt² = e33²/(e33² + ε₀·ε33·C33), and the sound speed is the longitudinal one at open circuit. The effective polar frequency is that at which one vibration with all the Born charges' strength would give the ions' part of the permittivity. The shifts are means along axis 3, for a field or a strain along it, and linearity is tested only there. Coordinations are Hoppe's effective ones.", "known_errors": ["Mean errors of r²SCAN+rVV10 against measurements at room temperature, with marks that were set beforehand: undoped wurtzites' stiffness, 5% on 15 values (mark 10%); undoped wurtzites' piezoelectric constants, 17% on 6 values (mark 20%); undoped wurtzites' static permittivity, 8% on 5 values (mark 15%); d33 in wurtzite alloys other than AlScN, 57% on 4 values (mark 30%), which misses; their gain in d33, 37% on 6 changes with doping (mark 50%); wurtzites' optical permittivity, 12% on 11 values (mark 10%) and 37% on 5 changes with doping (mark 50%), which misses.", "For ZnO and its alloys alone, the sizes were off by these amounts: static permittivity +12 to +18% (2 values); constants e +9 to +43% (3 values); constants d +71 to +122% (2 values); stiffness −19 to +14% (5 values); optical permittivity +13 to +20% (7 values).", "Most alloys' measured values are films' or resonators', and laboratories differ by up to about half, so that error may not all be the method's. Strained films, GaN's piezoelectric constants and hosts other than AlN, GaN and ZnO weren't checked against measurements.", "Against denser k-meshes, in three alloys, the semilocal permittivities, stiffnesses and e33 moved by 0.2% at most, and the shears' e by under 2%.", "In 8 polar cells VASP, along our DFT code's patterns of shifts, differed on average by 12.6% in the ions' part of ε33, 1.2% in e33 and 0.3% in C33.", "In 12 nitride alloys, the standard deviation between two or three quasi-random arrangements was 0 to 8% in e33, 1 to 12% in d33f and 0 to 5% in ε33."], "phases": {"wurtzite": {"static_permittivity_33": {"r²SCAN+rVV10": 9.19, "r²SCAN": 9.25, "PBEsol": 10.32, "LDA": 9.71, "HSE06": 8.57}, "static_permittivity_11": {"r²SCAN+rVV10": 8.32, "r²SCAN": 8.36, "PBEsol": 9.34, "LDA": 8.84, "HSE06": 7.74}, "optical_permittivity_33": {"r²SCAN+rVV10": 4.37, "r²SCAN": 4.3, "PBEsol": 5.1, "LDA": 4.97, "HSE06": 3.67}, "optical_permittivity_11": {"r²SCAN+rVV10": 4.2, "r²SCAN": 4.14, "PBEsol": 4.89, "LDA": 4.76, "HSE06": 3.56}, "e33_C_per_m2": {"r²SCAN+rVV10": 1.31, "r²SCAN": 1.25, "PBEsol": 1.23, "LDA": 1.3, "HSE06": 1.13}, "e31_C_per_m2": {"r²SCAN+rVV10": -0.57, "r²SCAN": -0.54, "PBEsol": -0.55, "LDA": -0.59, "HSE06": -0.48}, "e15_C_per_m2": {"r²SCAN+rVV10": -0.47, "r²SCAN": -0.45, "PBEsol": -0.44, "LDA": -0.48, "HSE06": -0.39}, "d33_pm_per_V": {"r²SCAN+rVV10": 14.1, "r²SCAN": 12.9, "PBEsol": 13.1, "LDA": 13.0, "HSE06": 10.8}, "d31_pm_per_V": {"r²SCAN+rVV10": -6.8, "r²SCAN": -6.2, "PBEsol": -6.4, "LDA": -6.4, "HSE06": -5.1}, "d15_pm_per_V": {"r²SCAN+rVV10": -15.2, "r²SCAN": -13.6, "PBEsol": -14.3, "LDA": -14.8, "HSE06": -10.5}, "d33f_pm_per_V": {"r²SCAN+rVV10": 7.06, "r²SCAN": 6.68, "PBEsol": 6.71, "LDA": 6.49, "HSE06": 6.03}, "e31f_C_per_m2": {"r²SCAN+rVV10": -1.26, "r²SCAN": -1.17, "PBEsol": -1.16, "LDA": -1.25, "HSE06": -1.01}, "thickness_coupling_kt2_percent": {"r²SCAN+rVV10": 10.2, "r²SCAN": 9.2, "PBEsol": 8.3, "LDA": 8.9, "HSE06": 8.2}, "C33_GPa": {"r²SCAN+rVV10": 186, "r²SCAN": 186, "PBEsol": 183, "LDA": 200, "HSE06": 188}, "C11_GPa": {"r²SCAN+rVV10": 176, "r²SCAN": 176, "PBEsol": 169, "LDA": 184, "HSE06": 179}, "C12_GPa": {"r²SCAN+rVV10": 109, "r²SCAN": 105, "PBEsol": 102, "LDA": 113, "HSE06": 100}, "C13_GPa": {"r²SCAN+rVV10": 97, "r²SCAN": 93, "PBEsol": 91, "LDA": 102, "HSE06": 87}, "C44_GPa": {"r²SCAN+rVV10": 31, "r²SCAN": 33, "PBEsol": 31, "LDA": 32, "HSE06": 37}, "sound_speed_along_c_km_per_s": {"r²SCAN+rVV10": 6.21, "r²SCAN": 6.22, "PBEsol": 6.11, "LDA": 6.29, "HSE06": 6.24}, "gap_eV": {"r²SCAN+rVV10": 1.18, "r²SCAN": 1.25, "PBEsol": 0.79, "LDA": 0.84, "HSE06": 2.5}, "lattice_constants_A": {"r²SCAN+rVV10": [3.228, 5.203], "r²SCAN": [3.239, 5.219], "PBEsol": [3.234, 5.22], "LDA": [3.19, 5.16], "HSE06": [3.254, 5.23]}, "what_explains_them_in_r²SCAN+rVV10": {"c_over_a": 1.612, "mean_u": 0.3785, "least_and_most_buckling_of_a_column_A": [0.42, 0.71], "volume_per_cation_site_A3": 23.47, "density_g_per_cm3": 5.365, "by_element": {"Zn": {"coordination": 3.9, "bond_A": 1.958, "bader_charge_e": 1.28, "born_charge_11_33_e": [2.01, 2.14], "shift_against_O_pm_per_MV_per_cm": 0.31, "shift_against_O_pm_per_percent_of_strain": 1.45}, "Li": {"coordination": 3.2, "bond_A": 1.888, "bader_charge_e": 0.89, "born_charge_11_33_e": [1.05, 0.94], "shift_against_O_pm_per_MV_per_cm": 0.41, "shift_against_O_pm_per_percent_of_strain": 0.08}, "O": {"coordination": 4.0, "bond_A": 1.954, "bader_charge_e": -1.3, "born_charge_11_33_e": [-2.01, -2.12]}}, "vacancies'_and_guest_anions'_sites": [{"what": "anion vacancy", "bonded_sites": ["Li", "Li", "Zn", "Zn"], "nearest_dopant_A": 2.0, "nearest_vacancy_A": 4.5}, {"what": "anion vacancy", "bonded_sites": ["Li", "Zn", "Zn", "Zn"], "nearest_dopant_A": 2.0, "nearest_vacancy_A": 4.5}], "effective_polar_frequency_11_33_per_cm": [402, 388], "ions'_part_of_the_permittivity_33": {"linear": 4.83, "between fields of ±1 MV/cm": 4.82}, "with_the_ions_clamped": {"e33_C_per_m2": -0.61, "C33_GPa": 299}, "ions'_part_of_e33_C_per_m2": {"linear": 1.92, "between strains of ±0.5%": 1.93}}}}, "changes": {"from": "ZnO, stress-free", "the wurtzite phase's static permittivity along c": {"r²SCAN+rVV10": -0.33, "r²SCAN": -0.4, "PBEsol": -0.54, "LDA": -0.4, "HSE06": -0.47, "methods_agree_on_the_sign": "yes"}, "the wurtzite phase's e33, in C/m²": {"r²SCAN+rVV10": -0.02, "r²SCAN": -0.01, "PBEsol": -0.02, "LDA": -0.02, "HSE06": -0.03, "methods_agree_on_the_sign": "too close to tell"}, "the wurtzite phase's d33 with its plane clamped, in pm/V": {"r²SCAN+rVV10": 1.11, "r²SCAN": 0.97, "PBEsol": 0.96, "LDA": 0.98, "HSE06": 0.73, "methods_agree_on_the_sign": "yes"}, "the wurtzite phase's thickness coupling kt², in %": {"r²SCAN+rVV10": 1.6, "r²SCAN": 1.4, "PBEsol": 1.4, "LDA": 1.4, "HSE06": 1.1, "methods_agree_on_the_sign": "yes"}, "the wurtzite phase's C33, in GPa": {"r²SCAN+rVV10": -37, "r²SCAN": -35, "PBEsol": -34, "LDA": -39, "HSE06": -31, "methods_agree_on_the_sign": "yes"}}, "r²SCAN+rVV10_structure_of_the_wurtzite_phase": {"cell_A": [[9.684, 0.0, 0.0], [0.0, 11.182, 0.0], [0.0, 0.0, 10.406]], "fractional_positions": {"Zn": "0.0028 0.9994 0.0012; 0.1703 0.2463 0.0017; 0.0008 0.1665 0.2481; 0.1669 0.4144 0.2537; 0.0093 0.0031 0.4955; 0.1726 0.2502 0.4949; 0.9976 0.1618 0.7487; 0.1309 0.3954 0.7622; 0.9990 0.5002 0.0060; 0.1645 0.7514 0.0076; 0.9961 0.6668 0.2488; 0.1703 0.9171 0.2547; 0.0025 0.4965 0.4989; 0.1685 0.7468 0.4946; 0.9997 0.6662 0.7562; 0.1676 0.9217 0.7449; 0.3339 0.9991 0.9973; 0.4994 0.2515 0.9963; 0.3353 0.1637 0.2515; 0.5026 0.4161 0.2466; 0.4923 0.2460 0.4989; 0.3396 0.1636 0.7443; 0.3374 0.4970 0.0009; 0.5035 0.7511 0.0080; 0.3375 0.6657 0.2504; 0.5006 0.9159 0.2498; 0.4614 0.7717 0.5056; 0.3327 0.7050 0.7671; 0.5026 0.9254 0.7487; 0.6663 0.0015 0.0004; 0.8338 0.2494 0.0002; 0.6657 0.1683 0.2487; 0.8293 0.4185 0.2488; 0.6652 0.0042 0.4986; 0.8363 0.2476 0.4981; 0.6653 0.1700 0.7471; 0.8284 0.4184 0.7520; 0.6638 0.4981 0.0022; 0.8326 0.7503 0.0056; 0.8329 0.9155 0.2465; 0.6585 0.4620 0.5131; 0.8677 0.7713 0.5122; 0.6655 0.6646 0.7522; 0.8322 0.9184 0.7548", "Li": "0.3318 0.0030 0.4983; 0.5271 0.4015 0.7619; 0.3330 0.4963 0.4602; 0.6665 0.6657 0.2154", "O": "0.0022 0.9993 0.1899; 0.1679 0.2491 0.1887; 0.0017 0.1679 0.4380; 0.1661 0.4165 0.4420; 0.9975 0.9974 0.6865; 0.1671 0.2459 0.6876; 0.0014 0.1664 0.9380; 0.1666 0.4167 0.9399; 0.0004 0.4988 0.1930; 0.1668 0.7484 0.1944; 0.9965 0.6640 0.4408; 0.1678 0.9122 0.4416; 0.9994 0.5015 0.6905; 0.1642 0.7479 0.6878; 0.0002 0.6664 0.9431; 0.1669 0.9139 0.9360; 0.3338 0.9984 0.1855; 0.4993 0.2487 0.1858; 0.3318 0.1632 0.4373; 0.4959 0.4135 0.4353; 0.3346 0.9972 0.6875; 0.5011 0.2520 0.6872; 0.3340 0.1652 0.9356; 0.4998 0.4172 0.9370; 0.3316 0.4989 0.1898; 0.5009 0.7497 0.1934; 0.3341 0.6613 0.4418; 0.5045 0.9195 0.4380; 0.5013 0.7510 0.6874; 0.3333 0.6668 0.9431; 0.5017 0.9147 0.9377; 0.6673 0.0015 0.1890; 0.8344 0.2506 0.1893; 0.6675 0.1699 0.4386; 0.8323 0.4177 0.4405; 0.6707 0.0019 0.6887; 0.8358 0.2525 0.6887; 0.6679 0.1670 0.9371; 0.8348 0.4170 0.9398; 0.6665 0.5006 0.1896; 0.8321 0.7497 0.1928; 0.8341 0.9213 0.4382; 0.6654 0.5019 0.6891; 0.8327 0.7498 0.6909; 0.6672 0.6668 0.9401; 0.8343 0.9166 0.9420"}}, "run_times": ["one phase's search with PET-MAD, and its r²SCAN+rVV10 relaxations in our DFT code, 2 runs (94 atoms): 714 to 1,853 s each on 4 vCPUs (AMD EPYC).", "r²SCAN+rVV10 relaxations and responses to fields and strains, for 1 phase, in our DFT code (94 atoms): 5,456 s on 16 vCPUs (AMD EPYC).", "the phases relaxed again in r²SCAN, in our DFT code, with steps from PET-MAD (94 atoms): 62 s on 8 vCPUs (Intel Xeon).", "r²SCAN relaxations and responses to fields and strains, for 1 phase, in our DFT code (94 atoms): 3,804 s on 16 vCPUs (Intel Xeon).", "the phases relaxed again in PBEsol, in our DFT code, with steps from PET-MAD (94 atoms): 44 s on 8 vCPUs (Intel Xeon).", "PBEsol relaxations and responses to fields and strains, for 1 phase, in our DFT code (94 atoms): 6,138 s on 16 vCPUs (Intel Xeon).", "the phases relaxed again in LDA, in our DFT code, with steps from PET-MAD (94 atoms): 73 s on 8 vCPUs (Intel Xeon).", "LDA relaxations and responses to fields and strains, for 1 phase, in our DFT code (94 atoms): 5,983 s on 16 vCPUs (Intel Xeon).", "HSE06 relaxations and responses to fields and strains, for 1 phase, in our DFT code (94 atoms): 9,078 s on 16 vCPUs (AMD EPYC)."]}